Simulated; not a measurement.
{"formula": "Ta2MoB6", "space_group": "P6/mmm", "property": "orbital make-up of the electronic states", "method": {"name": "r²SCAN, with Löwdin's projections of the states", "program": "our DFT code", "known_error": "In our tests on 61 crystals, our DFT code and VASP agreed within 0.05 eV on a centre and 1 point on a share nine times in ten, but another choice of orbitals often changes a share by 10 to 60% of itself, and typically moves a centre by 0.1 eV, or by 0.3 for an early metal's d and 0.7 for a metal's p."}, "notes": ["Our DFT code projects the states on free atoms' orbitals, made orthogonal by Löwdin's method, and our own script averages over energy, so counts and shares are approximate.", "A shell's centre is the mean energy of the middle 80% of its filled states, over all its element's atoms, and its marks are the means around their 10% and 90% points. Its count includes its share of the bonds, so a formally empty shell has one too.", "Energies are from the Fermi level, and states are counted down to −17 eV. A shell may have gaps between its marks, so its centre is a mean and needn't be a level. Weight in a distant band can pull a mark far out, and the centre too.", "Densities of states are of both spins, and are converged to about 5%, except beside narrow peaks and in dips. Those at the Fermi level are averaged over about 0.1 eV, so beside a steep edge they take in its tail.", "The rest of the states lies in shells that aren't named, such as most elements' outer s, or in no orbital, as between the atoms. Most metals' empty p shells aren't projected on, so their neighbours' counts and shares take in part of that weight.", "These states are calculated without spin–orbit coupling, which would split Ta 5d."], "caution": "The crystal's structure or ground state is in some doubt; see the notes after the results.", "values": {"filled_shells": {"Ta 5d": {"electrons_per_atom": 3.9, "centre_eV": -4.98, "lower_mark_eV": -10.6, "upper_mark_eV": -0.9}, "Mo 4d": {"electrons_per_atom": 5.2, "centre_eV": -3.96, "lower_mark_eV": -9.1, "upper_mark_eV": -0.4}, "B 2p": {"electrons_per_atom": 2.5, "centre_eV": -6.67, "lower_mark_eV": -11.4, "upper_mark_eV": -3.4}}, "states_at_the_fermi_level_per_eV_per_atom": 0.32, "mean_states_per_eV_per_atom_in_ranges_from_the_fermi_level": {"−1.5 to 0 eV": 0.26, "−0.3 to 0 eV": 0.33, "0 to 0.3 eV": 0.33, "0 to 1.5 eV": 0.37}, "shares_at_the_fermi_level_percent": {"Mo 4d": 39, "Ta 5d": 35, "B 2p": 22, "the rest": 4}, "states_at_the_fermi_level_per_eV_per_atom_of_its_element": {"Ta 5d": 0.49, "Mo 4d": 1.11, "B 2p": 0.1}}, "structure": {"cell": {"a": 5.296, "c": 3.339}, "sites": [["Ta", "2c", "1/3", "2/3", 0], ["Mo", "1a", 0, 0, 0], ["B", "6k", 0.3324, 0, 0.5]], "relaxed_in": "r²SCAN", "starting_structure": "a calculated one from the Alexandria database"}, "ground_state": {"method": "r²SCAN", "program": "our DFT code", "energy_above_hull_meV_per_atom": 107, "magnetic_order": "antiferromagnetic", "kind_of_order_is_decided_in_this_method": false}, "notes_on_the_results": {"notes": ["Within 1.5 eV of the Fermi level the density of states, per eV and atom and averaged over about 0.1 eV, is highest (0.43) at +0.65 eV. Within 1.5 eV of the Fermi level it is lowest (0.16) at the lower end of that range.", "The remaining notes are on the crystal's structure and ground state.", "The magnetic order is undecided, since the lowest states are too close to rank with confidence. DFT often gives a metal weak moments that the real one lacks, so this one's may not be real."]}, "run_times": {"this_property": ["Our DFT code, r²SCAN single point with density of states (18 atoms, 308 k-points, 1,820-point k-mesh for the density of states, spin-polarised): 42 s on 16 vCPUs (AMD EPYC)."]}}